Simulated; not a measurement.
{"formula": "Ga2TiO5", "space_group": "C2/c", "property": "lattice thermal conductivity", "of": {"temperature_K": 300}, "method": {"name": "the phonons' Boltzmann equation with three-phonon, four-phonon and isotope scattering, and wave-like tunnelling between branches, on forces from r²SCAN", "program": "The DFT code, phono3py 4.13 and FourPhonon 1.3, with our own scripts for the force constants", "known_error": "In our test of r²SCAN near 300 K on 7 crystals with such strongly damped phonons, it was typically a factor of 1.4 from the measured value, and mostly too low. Our tests had no runs at half the displacements."}, "notes": ["The crystal is taken as perfectly ordered, and any mixing of its elements on one kind of site, as in a solid solution, would usually lower the conductivity, and greatly if their masses differ widely.", "The conductivity is a mean over directions, for the perfect lattice as it is at 0 K, whether or not that survives to this temperature.", "The force constants were fitted to the forces in 86 randomly displaced supercells, with Born charges found by perturbation theory with r²SCAN.", "The strongest bonds set the cubic forces' share, which says little of a loosely held atom.", "The carriers' medians are weighted by the heat that each mode carries, and that of the free path needn't be the product of the other two. These medians follow whichever modes still carry the heat, so more scattering can raise them.", "Branches are counted from the lowest at each wavevector.", "The phonons' mesh has 450 wavevectors, and a listed mode's share of the heat is that of all its equivalent wavevectors together. The modes nearest Γ also stand for the longer waves that the mesh misses, so their shares, and those of the lowest frequencies, depend on the mesh. The four-phonon rates are sampled at random, so the lifetime and share of a mode that is scattered mostly that way can be far off.", "Tunnelling between branches is in the conductivity, and is left out of the shares of the heat and of the medians.", "Wavevectors q are in the reciprocal axes of the conventional cell.", "The remaining notes are on the crystal's structure and ground state.", "The gap in r²SCAN is typically 20 to 30% too narrow, by our tests."], "caution": "Some of these results are doubtful; see the notes after them.", "values": {"conductivity_W_per_m_K": 2.7, "conductivity_by_axis_W_per_m_K": {"a": 2.5, "b": 2.6, "c": 3.0}, "principal_conductivities_W_per_m_K": [2.5, 2.6, 3.1], "isotopically_pure_conductivity_W_per_m_K": 2.7, "conductivity_in_100_nm_grains_W_per_m_K": 2.5, "conductivity_by_axis_within_one_100_nm_grain_W_per_m_K": {"a": 2.1, "b": 2.4, "c": 2.8}, "frequency_below_which_heat_is_carried_in_100_nm_grains_cm-1": {"50%": 106, "90%": 340}, "percent_of_heat_by_the_lowest_three_branches_in_100_nm_grains": 49, "lattice_thermal_diffusivity_mm2_per_s": 0.89, "isochoric_heat_capacity_MJ_per_m3_K": 3.06, "heat_carriers": {"median_free_path_nm": 4.0, "median_speed_km_per_s": 3.0, "median_lifetime_ps": 1.2, "percent_of_heat_capacity_that_carries_half_the_heat": 1.3}, "frequency_below_which_heat_is_carried_cm-1": {"50%": 88, "90%": 321}, "percent_of_heat_by_frequency_cm-1": {"0 to 50": 23, "50 to 100": 31, "100 to 150": 13, "150 to 200": 9, "200 to 250": 6, "250 to 300": 5, "300 to 350": 4, "350 to 400": 2, "400 to 450": 1, "over 450": 4}, "percent_of_heat_by_branch": {"1": 17, "2": 24, "3": 14, "4": 4, "5": 4, "6": 3, "7 to 48": 33}, "modes_that_carry_the_most_heat": [{"branch": 2, "at": "q = (1/5, 0, 0)", "equivalent_wavevectors": 2, "frequency_cm-1": 30, "speed_km_per_s": 4.1, "lifetime_ps": 24, "percent_of_heat": 3.9}, {"branch": 2, "at": "q = (0, 1/9, 0)", "equivalent_wavevectors": 2, "frequency_cm-1": 33, "speed_km_per_s": 4.3, "lifetime_ps": 18, "percent_of_heat": 3.5}, {"branch": 1, "at": "q = (1/5, 0, 0)", "equivalent_wavevectors": 2, "frequency_cm-1": 26, "speed_km_per_s": 3.5, "lifetime_ps": 29, "percent_of_heat": 3.2}, {"branch": 3, "at": "q = (0, 0, 1/5)", "equivalent_wavevectors": 2, "frequency_cm-1": 78, "speed_km_per_s": 7.2, "lifetime_ps": 4.0, "percent_of_heat": 2.8}, {"branch": 2, "at": "q = (1/5, 0, −1/5)", "equivalent_wavevectors": 2, "frequency_cm-1": 39, "speed_km_per_s": 3.7, "lifetime_ps": 15, "percent_of_heat": 2.7}, {"branch": 3, "at": "q = (0, 1/9, 0)", "equivalent_wavevectors": 2, "frequency_cm-1": 60, "speed_km_per_s": 7.5, "lifetime_ps": 3.7, "percent_of_heat": 2.1}, {"branch": 1, "at": "q = (1/5, 1/9, −1/5)", "equivalent_wavevectors": 4, "frequency_cm-1": 47, "speed_km_per_s": 3.5, "lifetime_ps": 8.1, "percent_of_heat": 2.1}, {"branch": 3, "at": "q = (1/5, 0, 0)", "equivalent_wavevectors": 2, "frequency_cm-1": 54, "speed_km_per_s": 7.1, "lifetime_ps": 3.9, "percent_of_heat": 1.9}], "heat_capacity_weighted_anharmonic_linewidth_percent_of_frequency": 5.4, "cubic_forces_at_classical_thermal_displacements_percent_of_harmonic": 14, "four_phonon_percent_of_heat_carrying_phonons_scattering": 24, "tunnelling_percent_of_conductivity": 33}, "structure": {"cell": {"a": 9.965, "b": 4.98, "c": 6.964, "beta": 110.38}, "sites": [["Ga", "8f", 0.1367, 0.4977, 0.2265], ["Ti", "4a", 0, 0, 0], ["O", "4e", 0, 0.8021, 0.25], ["O", "8f", 0.0855, 0.3348, 0.4497], ["O", "8f", 0.185, 0.1546, 0.1494]], "relaxed_in": "r²SCAN", "starting_structure": "a calculated one from the Alexandria database"}, "ground_state": {"method": "r²SCAN", "program": "dft", "energy_above_hull_meV_per_atom": 64, "magnetic_order": "none"}, "notes_on_the_results": {"notes": ["Each supercell was also run at half its displacements. The harmonic constants were fitted to the combination of both sets of forces in which the quartic ones cancel.", "The direction of the lowest principal value lies 4° from a.", "The conductivity would be 27% higher without four-phonon scattering, and unchanged in the relaxation-time approximation.", "Our own correction for the longest sound waves, which phono3py's mesh samples poorly, gives 10% of the conductivity.", "The grains' walls are taken to scatter every phonon. The conductivity in grains includes 0.90 W/(m K) of tunnelling, which was calculated again with the walls' scattering added to the modes' widths. The values by axis within one grain include tunnelling.", "Tunnelling isn't calculated again for the mean values without four-phonon scattering and with one isotope of each element, but is held at 0.90 W/(m K).", "By the fitted force constants, the lowest optical mode at Γ is 70 cm⁻¹, with 72% of its kinetic energy on Ti, 16% on Ga and 12% on O; and the lowest mode of the waves that double the cell, at the zone-boundary point q = (1, 0, 0), is 52 cm⁻¹, with 77% of its kinetic energy on Ti and 15% on Ga. A mode can be low because its atoms are heavy, so these shares needn't show which atom is held most loosely.", "At 300 K its phonons are strongly damped. Heat then also shifts their frequencies, which is left out, and can change the value by a third or more.", "A separate calculation of its harmonic spectrum, by frozen waves, found no imaginary mode at its own wavevectors.", "The remaining notes are on the crystal's structure and ground state.", "Another structure of this formula, one from the Materials Project in space group P2_1, lies 24 meV per atom below the crystal."]}, "run_times": {"this_property": ["Drawing of randomly displaced supercells: 2 s on 4 vCPUs (AMD EPYC).", "r²SCAN single point, 28 runs: from 16 s (48 atoms, 6 k-points) to 32 s (64 atoms, 6 k-points) on 4 vCPUs (AMD EPYC), summing to 10 min.", "r²SCAN single point, 62 runs: from 8 s (48 atoms, 12 k-points) to 20 s (80 atoms, 12 k-points) on 16 vCPUs (AMD EPYC), summing to 12 min.", "r²SCAN DFPT permittivity and Born charges with their ground state (16 atoms, 72 k-points, further k-points of its own for the field's response): 15 s on 16 vCPUs (AMD EPYC).", "r²SCAN single point, 86 runs: from 9 s (48 atoms, 6 k-points) to 2.4 min (80 atoms, 2×2×2 k-mesh) on 4 vCPUs (Intel Xeon), summing to 61 min.", "phono3py and FourPhonon, phonon Boltzmann transport with three-phonon scattering and randomly sampled four-phonon processes, after a fit of force constants to given forces (16 atoms, 450 three-phonon q-points): 9.1 min on 16 vCPUs (Intel Xeon).", "Together these used 10 vCPU-hours."]}}